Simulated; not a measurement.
{"formula": "InIrO4", "space_group": "P2_1/c", "property": "band gap", "method": {"name": "HSE06, without phonons or spin–orbit coupling", "program": "dft", "known_error": "In our one test on a magnet of a 4d or 5d metal HSE06's gap was about 2 eV wider than the measured one, and in 44 magnetic insulators of 3d metals it missed by 0.7 eV on average."}, "notes": ["Whether the gap is direct is judged in the zone of the magnetic cell, which is twice as large as the crystal's primitive cell and folds its bands.", "HSE06 with spin–orbit coupling isn't set up here for magnets.", "Spin–orbit coupling, which is left out, may change this gap.", "An atomic sphere holds only a third to three quarters of a 4d or 5d ion's spin.", "The remaining notes are on the crystal's structure and ground state.", "Without a U, r²SCAN can turn an insulating oxide or halide with moments into a metal.", "The magnetic orders were compared without spin–orbit coupling, which is strong on Ir, and can change which is lowest.", "r²SCAN can give a metal moments that are too large, or that the real one lacks, and can choose the wrong order."], "caution": "Some of these results are doubtful; see the notes after them.", "values": {"band_gap_eV": 0.87, "gap_type": "indirect", "least_direct_gap_eV": 1.34, "band_gap_with_spin_orbit_eV": null, "sizes_of_the_largest_moments_within_atomic_spheres_μB": {"Ir": 0.8, "O": 0.14}}, "structure": {"cell": {"a": 5.742, "b": 4.682, "c": 5.547, "beta": 108.93}, "sites": [["In", "2a", 0, 0, 0], ["Ir", "2d", 0.5, 0, 0.5], ["O", "4e", 0.1693, 0.1601, 0.3713], ["O", "4e", 0.3708, 0.7105, 0.674]], "relaxed_in": "r²SCAN", "starting_structure": "a calculated one from the Open Quantum Materials Database"}, "ground_state": {"method": "r²SCAN", "program": "dft", "energy_above_hull_meV_per_atom": 24, "band_gap_eV": 0.0, "band_gap_with_spin_orbit_eV": 0.0, "magnetic_order": "antiferromagnetic"}, "notes_on_the_results": {"notes": ["HSE06 can hold up moments and open a false gap in a compound of a 4d or 5d metal that is really a metal, as many ruthenates and molybdates are.", "The structure was relaxed as a metal's, since r²SCAN leaves it no gap.", "The remaining notes are on the crystal's structure and ground state.", "By the formula's charges, its Ir has four 5d electrons, and in an octahedron spin–orbit coupling usually leaves such an ion with no moment (J = 0). So the real crystal may well have no moments on Ir, and no order of them. In our tests K₂OsBr₆ and Ba₂YIrO₆ kept their moments even with the coupling, though both are really non-magnetic (Warzanowski et al., doi:10.1103/PhysRevB.108.125120, 2023; and Hammerath et al., arXiv:1707.06027, 2017)."]}, "run_times": {"this_property": ["HSE06 single point with band energies, 4 runs (24 atoms, 60 k-points, spin-polarised): from 13 min to 28 min (both of those: bands at 17 k-points) on 16 vCPUs (AMD EPYC), summing to 72 min.", "HSE06 single point with band energies (24 atoms, 60 k-points, bands at 3 k-points, spin-polarised): 5.0 min on 32 vCPUs (AMD EPYC).", "PBEsol+U single point, 7 runs (24 atoms, 8 k-points, spin-polarised): 6 to 60 s each on 4 vCPUs (AMD EPYC), summing to 2.3 min.", "PBEsol+U search for the lowest filling of the orbitals (24 atoms, 8 k-points, spin-polarised, light settings): 39 s on 4 vCPUs (AMD EPYC).", "Together these used 22 vCPU-hours."]}}